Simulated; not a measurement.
{"series": "Ir(CH2CHCH2)2*, on the clean faces of conductors", "what_changes": "the face", "about": "These values are gathered from the members' own records, and the series may have further members that aren't given here. A pair of members is compared in the methods that have both. The methods disagree on it if two put it in opposite orders, each by more than any stated margin, and it's otherwise too close to tell if one is within that margin. Signs are counted likewise. A percentage is null where the mean size is within the margin. Agreement between methods doesn't show that they're right.", "quantities": [{"quantity": "the energy of Ir(solid) + 6 CH4(g) → Ir(CH2CHCH2)2* + 7 H2(g), in eV", "methods_and_checks": ["Plane-wave PAW DFT. rev-vdW-DF2 made the structures and vibrations, from starts that learned potentials proposed, and r²SCAN+rVV10, optB88-vdW and RPBE are single points on those structures. optB88-vdW is close kin to rev-vdW-DF2, so their agreement shows little, and RPBE has no dispersion, so it binds large fragments too weakly. A star marks what is adsorbed. Each fragment is alone in its cell on a clean face, where a film that grows is crowded and rough. Energies are electronic, with no zero-point energy unless they say so. Against 9 binding energies of H, O and small molecules on Ru, Rh and Ir, derived from measurements, the mean absolute error was 0.33 eV (29% of the mean size) in rev-vdW-DF2, 0.49 (43%) in r²SCAN+rVV10, 0.33 (29%) in optB88-vdW and 0.29 (25%) in RPBE. In rev-vdW-DF2, all of them were too strong. RPBE's error is mostly that of NH₃ and two alkanes, which it binds too weakly or not at all. In rev-vdW-DF2, 7 differences between them of over 0.2 eV (0.61 on average) were 25% off, and 100% had the right sign. So rev-vdW-DF2 missed our pass mark (0.2 eV and 25%, with differences under 50% off and 85% right in sign). Trends between faces are barely tested. No measured case had a halogen, a precursor or a large ligand, or was on Mo or a compound. In all 26 whole reactions that were checked against tabulated enthalpies (of metal halides, carbonyls and RuO₄), all four methods put the way from the gaseous precursor to the film too far uphill, by a mean 1.6 to 1.9 eV a molecule (47% to 57% of the mean size). Their spread doesn't show this error, and how it's shared among the steps is unknown."], "members": [{"member": "Ir(100)", "rev-vdW-DF2": 3.58, "r²SCAN+rVV10": 3.81, "optB88-vdW": 3.57, "RPBE": 5.88}, {"member": "Ir(111)", "rev-vdW-DF2": 4.64, "r²SCAN+rVV10": 4.92, "optB88-vdW": 4.6, "RPBE": 6.85}, {"member": "Ir(211)", "rev-vdW-DF2": 3.01, "r²SCAN+rVV10": 3.19, "optB88-vdW": 3.05, "RPBE": 5.3}, {"member": "IrAl(110)", "note": "It is 0.10 eV higher in rev-vdW-DF2 in the lowest pose found with no bond past the usual limit. In DFT 1 of its 5 starts didn't stay whole, and the lowest of those became Ir(CH2CHCH2)(CH2CHCH)* + H*, so this minimum may be a high and short-lived one, whose energy is no guide to how strongly the face binds it.", "rev-vdW-DF2": 5.33, "r²SCAN+rVV10": 5.66, "optB88-vdW": 5.36, "RPBE": 7.26}, {"member": "IrSi(011)", "rev-vdW-DF2": 4.79, "r²SCAN+rVV10": 5.08, "optB88-vdW": 4.86, "RPBE": 6.82}], "agreement": {"margin": 0.05, "all methods but RPBE": {"on_each_member's_sign": {"agree": 5, "disagree": 0}, "on_each_pair's_order": {"agree": 10, "disagree": 0}}, "all methods": {"on_each_member's_sign": {"agree": 5, "disagree": 0}, "on_each_pair's_order": {"agree": 9, "disagree": 0, "too_close_to_tell": 1}}, "r²SCAN+rVV10 against rev-vdW-DF2": {"on_each_member's_sign": {"agree": 5, "disagree": 0}, "on_each_pair's_order": {"agree": 10, "disagree": 0}, "mean_difference": 0.262, "mean_absolute_difference_as_percent_of_the_mean_size": 6.1, "mean_absolute_difference_in_changes_between_members_as_percent_of_their_mean_size": 6.2}, "optB88-vdW against rev-vdW-DF2": {"on_each_member's_sign": {"agree": 5, "disagree": 0}, "on_each_pair's_order": {"agree": 10, "disagree": 0}, "mean_difference": 0.018, "mean_absolute_difference_as_percent_of_the_mean_size": 0.9, "mean_absolute_difference_in_changes_between_members_as_percent_of_their_mean_size": 4.6}, "RPBE against rev-vdW-DF2": {"on_each_member's_sign": {"agree": 5, "disagree": 0}, "on_each_pair's_order": {"agree": 9, "disagree": 0, "too_close_to_tell": 1}, "mean_difference": 2.15, "mean_absolute_difference_as_percent_of_the_mean_size": 50.4, "mean_absolute_difference_in_changes_between_members_as_percent_of_their_mean_size": 17.1}}}]}